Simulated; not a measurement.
{"material": "amorphous B₅₂P₂₂Al₁₈Li₈ oxide", "nominal_atomic_percent": {"Al": 6.82, "B": 19.7, "Li": 3.03, "O": 62.12, "P": 8.33}, "how_its_cells_were_made": "The learned potential PET-MAD-S 1.6 cooled 6 melts of about 100 atoms (starting temperature 3200 to 3900 K) at 88 to 110 K/ps, with its pressure corrected to DFT's, to 45% of their starting temperature, and then to 300 K in a few ps. VASP, in r²SCAN+rVV10 without spin, then relaxed each glass's atoms and volume at 0 K. Springs kept the hot anions from pairing. So fast a quench leaves more disorder than a real glass has, and the composition may really crystallise or unmix.", "caution": "Some of these results are doubtful; see the notes after them.", "cells": 6, "density": {"method": "The volume that VASP's r²SCAN+rVV10 gave after the learned potential's quench.", "known_error": "It was 4% from the measured density (root mean square) in 45 oxide glasses and dense films.", "g_per_cm3": 2.21}, "thermal_conductivity": {"method": "Calculated by the harmonic theory of Allen and Feldman, in r²SCAN+rVV10 without spin, by our plane-wave PAW DFT code. That relaxed each cell's atoms again at its volume, to 0.003 eV/Å, and found its force constants by perturbation theory, at 500 eV and Γ. They were interpolated to 4×4×4 wavevectors, with the long-ranged forces of the Born charges. A mode's diffusivity sums its couplings to the others by the heat flux, and we gave that sum's delta function a Gaussian's standard deviation of 1.7 to 1.8 meV, which is four spacings of the lower half of the modes. The modes have Bose–Einstein statistics, and the structure is frozen at every temperature. Anharmonicity, the long free paths of sound waves, any electrons' heat and a film's interfaces are left out.", "known_error": "It usually reads low, and it failed its check on films. For about 55 bulk oxide glasses at room temperature, it gave a median 0.8 of the measured value, and 0.65 to 1.1 for eight in ten. About a quarter of those were measured as diffusivities, which we multiplied by our own heat capacities. For 19 oxide and nitride films the median was 0.8 too, but that range was 0.5 to 1.6, and it predicted the changes between one laboratory's films no better than assuming none. In–Zn and In–Ga–Zn oxides read 0.45 to 0.75, and no oxide of Hf or Zr could be checked. Other temperatures are nearly unchecked, and the cold values can be much lower still, as Si₃N₄'s was at 100 K.", "numerical_tests": "In tests on three to fourteen oxide cells each, other k-points, a higher cutoff or HSE06 moved the value at 300 K by under 2%. Twice the atoms moved Al₂O₃'s by 2%, and SiO₂'s by −1 ± 8%. VASP's force constants, with our own sum, agreed within 3% in two cells.", "at_300_k_w_per_m_k": 0.659, "its_standard_error_over_the_cells": 0.03, "by_cell_at_300_k_w_per_m_k": {"1": 0.6, "2": 0.697, "3": 0.612, "4": 0.599, "5": 0.72, "6": 0.726}, "thermal_diffusivity_at_300_k_mm2_per_s": 0.357, "by_temperature_w_per_m_k": {"100 K": 0.332, "150 K": 0.449, "200 K": 0.537, "250 K": 0.605, "300 K": 0.659, "400 K": 0.738, "500 K": 0.793, "600 K": 0.831}}, "minimum_thermal_conductivity": {"method": "Cahill and Pohl's formula, for comparison, with the speeds of sound from Voigt's averages of VASP's r²SCAN+rVV10 elastic constants. For those a learned potential proposed how the ions follow a strain.", "known_error": "For about 75 oxides and nitrides, the value at 300 K was a median 1.0 times the measured one, and 0.7 to 1.6 for eight in ten. Such cells' Young's moduli average about a fifth under the measured ones, so the speeds are probably a tenth low.", "longitudinal_and_transverse_speeds_km_per_s": [4.77, 2.79], "at_300_k_w_per_m_k": 0.96, "at_high_temperature_w_per_m_k": 1.1}, "thermodynamics": {"method": "Our harmonic sums over the same r²SCAN+rVV10 modes of our DFT code, at constant volume.", "known_error": "They weren't checked against measurements. They leave out anharmonicity, expansion, the glass transition and the configurational entropy.", "heat_capacity_j_per_g_k": {"100 K": 0.311, "150 K": 0.47, "200 K": 0.61, "250 K": 0.731, "300 K": 0.835, "400 K": 0.999, "500 K": 1.12, "600 K": 1.2}, "vibrational_entropy_at_300_k_j_per_k_and_mole_of_atoms": 13.8, "zero_point_energy_mev_per_atom": 115.0}, "vibrations": {"method": "Our sums over the same harmonic r²SCAN+rVV10 modes and Allen–Feldman diffusivities of our DFT code, with the cells pooled. A participation ratio is 1 where all atoms share a mode's energy equally.", "known_error": "They weren't checked against measurements. In four cells of various glasses, VASP's wavenumbers agreed within about 5 cm⁻¹ (root mean square). So small a cell describes the lowest band poorly, and overstates a localised mode's participation ratio.", "columns": ["per cent of the modes", "their mean diffusivity in mm²/s", "per cent of the conductivity at 300 K", "their mean participation ratio at Γ", "per cent of the infrared intensity at Γ, by the Born charges of every cell"], "by_wavenumber_per_cm": {"0 to 100": [7.0, 0.659, 23.0, 0.44, 0.1], "100 to 200": [11.7, 0.439, 24.7, 0.38, 0.5], "200 to 300": [9.8, 0.371, 16.2, 0.36, 1.3], "300 to 400": [9.1, 0.319, 11.6, 0.36, 2.4], "400 to 500": [9.0, 0.28, 8.6, 0.38, 4.3], "500 to 600": [8.2, 0.26, 6.2, 0.38, 4.8], "600 to 700": [9.6, 0.198, 4.5, 0.27, 5.8], "700 to 800": [6.1, 0.16, 1.9, 0.24, 4.3], "800 to 900": [3.5, 0.122, 0.6, 0.2, 4.1], "900 to 1000": [3.5, 0.151, 0.6, 0.17, 6.6], "1000 to 1100": [4.1, 0.145, 0.5, 0.16, 10.1], "1100 to 1200": [4.5, 0.153, 0.4, 0.14, 12.3], "1200 to 1300": [4.6, 0.227, 0.5, 0.14, 15.5], "1300 to 1400": [3.5, 0.216, 0.3, 0.13, 10.5], "1400 to 1500": [3.5, 0.227, 0.2, 0.11, 11.3], "1500 to 1600": [1.9, 0.213, 0.1, 0.07, 5.5], "1600 to 1700": [0.2, 0.06, 0.0, 0.04, 0.4], "2000 to 2100": [0.1, 0.017, 0.0, 0.02, 0.3]}}, "dielectric_response": {"method": "Perturbation theory in r²SCAN+rVV10 by our DFT code, on a shifted 2×2×2 mesh, with the ions' part from the harmonic modes at Γ. One soft mode can dominate that part in a cell, so these are medians over every cell.", "known_error": "These weren't themselves checked against measurements. In 356 oxide cells both constants were a median 2% above those of a method in VASP, whose static constant erred by about 25% against measured oxides. That one was 1.6 to 1.8 times too high for five of nine films with much La or Zr, and only 0.4 to 0.6 of the four highest measured constants, those of Nb₂O₅, SrTa₂O₆, LaLuO₃ and a bismuth borate.", "electronic_dielectric_constant": 2.27, "static_dielectric_constant": 4.54, "mean_born_charges_e": {"Al": 2.82, "B": 2.24, "Li": 1.1, "O": -1.53, "P": 3.43}}, "notes_on_the_results": {"caution": ["In these cells, as last relaxed in r²SCAN+rVV10 by our DFT code, boron has only two neighbours within 2 Å at 1 of 119 sites. The learned potential's fast quench often leaves such atoms, which a real glass needn't have. In r²SCAN+rVV10, cells with them typically have a harmonic mode at 1,800 to 2,100 cm⁻¹, which cells without them lack."]}, "run_times": ["r²SCAN+rVV10 relaxation, perturbation theory with a field and Allen–Feldman sums in our DFT code, 6 runs (100 to 101 atoms): 352 to 470 s each on 16 vCPUs (AMD EPYC)."]}